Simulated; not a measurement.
{"formula": "Y3CuSiSe7", "space_group": "P6_3", "property": "lattice thermal conductivity", "of": {"temperature_K": 600}, "method": {"name": "the phonons' Boltzmann equation with three-phonon, four-phonon and isotope scattering, and wave-like tunnelling between branches, on forces from r²SCAN", "program": "The DFT code, phono3py 4.13 and FourPhonon 1.3, with our own scripts for the force constants", "known_error": "In our test of r²SCAN near 300 K on 7 crystals with such strongly damped phonons, it was typically a factor of 1.4 from the measured value, and mostly too low."}, "notes": ["The crystal is taken as perfectly ordered, and any mixing of its elements on one kind of site, as in a solid solution, would usually lower the conductivity, and greatly if their masses differ widely.", "The conductivity is a mean over directions, for the perfect lattice as it is at 0 K, whether or not that survives to this temperature.", "The force constants were fitted to the forces in 58 randomly displaced supercells, with Born charges found by perturbation theory with r²SCAN.", "The strongest bonds set the cubic forces' share, which says little of a loosely held atom.", "The carriers' medians are weighted by the heat that each mode carries, and that of the free path needn't be the product of the other two. These medians follow whichever modes still carry the heat, so more scattering can raise them.", "Branches are counted from the lowest at each wavevector.", "The phonons' mesh has 275 wavevectors, and a listed mode's share of the heat is that of all its equivalent wavevectors together. The modes nearest Γ also stand for the longer waves that the mesh misses, so their shares, and those of the lowest frequencies, depend on the mesh.", "Tunnelling between branches is in the conductivity, and is left out of the shares of the heat and of the medians.", "An element's sites are numbered in the order in which the structure lists them.", "Wavevectors q are in the reciprocal axes of the conventional cell.", "The remaining notes are on the crystal's structure and ground state.", "r²SCAN puts Cu's and Ag's filled d levels too high, so such a compound's gap is typically 0.6 to 1.1 eV too narrow, and can close."], "caution": "Some of these results are doubtful; see the notes after them.", "structure": {"cell": {"a": 10.311, "c": 6.033}, "sites": [["Y", "6c", 0.1344, 0.3565, 0], ["Cu", "2a", 0, 0, 0.4474], ["Si", "2b", "1/3", "2/3", 0.5906], ["Se", "2b", "1/3", "2/3", 0.2169], ["Se", "6c", 0.1002, 0.26, 0.4642], ["Se", "6c", 0.1013, 0.5784, 0.7429]], "relaxed_in": "r²SCAN", "starting_structure": "a calculated one from the Materials Project"}, "values": {"conductivity_W_per_m_K": 0.83, "conductivity_by_axis_W_per_m_K": {"a": 0.83, "b": 0.83, "c": 0.83}, "isotopically_pure_conductivity_W_per_m_K": 0.84, "conductivity_in_100_nm_grains_W_per_m_K": 0.75, "frequency_below_which_heat_is_carried_in_100_nm_grains_cm-1": {"50%": 38, "90%": 123}, "percent_of_heat_by_the_lowest_three_branches_in_100_nm_grains": 67, "lattice_thermal_diffusivity_mm2_per_s": 0.47, "isochoric_heat_capacity_MJ_per_m3_K": 1.76, "heat_carriers": {"median_free_path_nm": 11, "median_speed_km_per_s": 2.2, "median_lifetime_ps": 4.7, "percent_of_heat_capacity_that_carries_half_the_heat": 0.49}, "frequency_below_which_heat_is_carried_cm-1": {"50%": 36, "90%": 112}, "percent_of_heat_by_frequency_cm-1": {"0 to 20": 21, "20 to 40": 42, "40 to 60": 13, "60 to 80": 8, "80 to 100": 4, "100 to 120": 3, "120 to 140": 3, "140 to 160": 3, "over 160": 4}, "percent_of_heat_by_branch": {"1": 22, "2": 28, "3": 22, "4": 4, "5": 3, "6": 1, "7 to 72": 20}, "modes_that_carry_the_most_heat": [{"branch": 3, "at": "q = (1/5, 0, 0)", "equivalent_wavevectors": 6, "frequency_cm-1": 33, "speed_km_per_s": 4.2, "lifetime_ps": 7.8, "percent_of_heat": 8.5}, {"branch": 3, "at": "q = (1/5, 0, 1/11)", "equivalent_wavevectors": 12, "frequency_cm-1": 39, "speed_km_per_s": 3.9, "lifetime_ps": 4.7, "percent_of_heat": 7.3}, {"branch": 2, "at": "q = (1/5, 0, 1/11)", "equivalent_wavevectors": 12, "frequency_cm-1": 22, "speed_km_per_s": 2.4, "lifetime_ps": 11, "percent_of_heat": 6.1}, {"branch": 2, "at": "q = (1/5, 0, 0)", "equivalent_wavevectors": 6, "frequency_cm-1": 19, "speed_km_per_s": 2.4, "lifetime_ps": 15, "percent_of_heat": 5.5}, {"branch": 1, "at": "q = (1/5, 0, 0)", "equivalent_wavevectors": 6, "frequency_cm-1": 18, "speed_km_per_s": 2.4, "lifetime_ps": 13, "percent_of_heat": 4.7}, {"branch": 1, "at": "q = (1/5, 0, 1/11)", "equivalent_wavevectors": 12, "frequency_cm-1": 19, "speed_km_per_s": 2.0, "lifetime_ps": 9.1, "percent_of_heat": 3.8}, {"branch": 3, "at": "q = (0, 0, 1/11)", "equivalent_wavevectors": 2, "frequency_cm-1": 19, "speed_km_per_s": 3.7, "lifetime_ps": 16, "percent_of_heat": 3.1}, {"branch": 2, "at": "q = (1/5, 0, 2/11)", "equivalent_wavevectors": 12, "frequency_cm-1": 30, "speed_km_per_s": 2.3, "lifetime_ps": 6.2, "percent_of_heat": 2.4}], "heat_capacity_weighted_anharmonic_linewidth_percent_of_frequency": 6.0, "that_linewidth_without_four_phonon_scattering_percent": 2.6, "cubic_forces_at_classical_thermal_displacements_percent_of_harmonic": 24, "four_phonon_percent_of_heat_carrying_phonons_scattering": 13, "tunnelling_percent_of_conductivity": 37}, "ground_state": {"method": "r²SCAN", "program": "dft", "energy_above_hull_meV_per_atom": 0, "magnetic_order": "none"}, "notes_on_the_results": {"notes": ["The conductivity would be 13% higher without four-phonon scattering, and unchanged in the relaxation-time approximation.", "Our own correction for the longest sound waves, which phono3py's mesh samples poorly, gives 11% of the conductivity.", "The grains' walls are taken to scatter every phonon. The conductivity in grains includes 0.31 W/(m K) of tunnelling, which was calculated again with the walls' scattering added to the modes' widths.", "Tunnelling isn't calculated again for the mean values without four-phonon scattering and with one isotope of each element, but is held at 0.31 W/(m K).", "By the fitted force constants, the lowest optical mode at Γ is 44 cm⁻¹, moving the atoms mostly perpendicular to c, with 49% of its kinetic energy on Y and 46% on Se (31% on Se2 and 14% on Se3); and the lowest mode of the waves that double the cell, at M, is 39 cm⁻¹, with 56% of its kinetic energy on Se (39% on Se2 and 14% on Se3), 28% on Y and 15% on Cu. Under 40 cm⁻¹ the fit can be off by tens of cm⁻¹, and can hide a weak instability. A mode can be low because its atoms are heavy, so these shares needn't show which atom is held most loosely.", "At 600 K its phonons are strongly damped. Heat then also shifts their frequencies, which is left out, and can change the value by a third or more.", "A separate calculation of its harmonic spectrum, by frozen waves, found no imaginary mode at its own wavevectors."]}, "run_times": {"this_property": ["Drawing of randomly displaced supercells: 3 s on 4 vCPUs (AMD EPYC).", "r²SCAN single point, 62 runs: from 15 s (72 atoms, 4 k-points) to 2.0 min (120 atoms, 9 k-points) on 16 vCPUs, summing to 36 min.", "r²SCAN DFPT permittivity and Born charges with their ground state (24 atoms, 45 k-points, further k-points of its own for the field's response): 69 s on 16 vCPUs (AMD EPYC).", "phono3py and FourPhonon, phonon Boltzmann transport with three-phonon scattering and randomly sampled four-phonon processes, after a fit of force constants to given forces (24 atoms, 275 three-phonon q-points): 4.6 min on 16 vCPUs (AMD EPYC).", "Together these used 11 vCPU-hours."]}}